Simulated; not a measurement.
{"formula": "Li2Ce2Ge3", "space_group": "Cmcm", "property": "magnetic moments under pressure", "method": {"name": "r²SCAN, from cells of slightly less and more volume with the shape and atoms relaxed, at 0 K", "program": "dft", "known_error": "In our tests of r²SCAN on three strongly magnetic metals, the net moment's fall with pressure was within 12% of the measured one in two of them, but three times too small in YFe₂, and in 29 crystals whose d ln m/d ln V was 1 or more, another meta-GGA found no magnetic order in half, and typically differed by a factor of two in the rest."}, "notes": ["The remaining notes are on the crystal's structure and ground state.", "r²SCAN leaves the 4f electron of trivalent Ce at the Fermi level, which can make an insulator a metal. A partly filled 4f shell has several states in r²SCAN, and a calculation can end in one that is up to 0.1 eV per atom above the lowest.", "r²SCAN can give a metal moments that are too large, or that the real one lacks, and can choose the wrong order."], "caution": "Some of these results are doubtful; see the notes after them.", "values": {"log_moment_slope_with_log_volume": null, "hydrostatic_bulk_modulus_GPa": null}, "structure": {"cell": {"a": 4.498, "b": 18.804, "c": 6.949}, "sites": [["Li", "8f", 0, 0.1903, 0.0614], ["Ce", "4c", 0, 0.3413, 0.25], ["Ce", "4c", 0, 0.5521, 0.25], ["Ge", "4c", 0, 0.7202, 0.25], ["Ge", "8f", 0, 0.0612, 0.5689]], "relaxed_in": "r²SCAN", "starting_structure": "a measured one from the Crystallography Open Database"}, "ground_state": {"method": "r²SCAN", "program": "dft", "energy_above_hull_meV_per_atom": 0, "magnetic_order": "antiferromagnetic", "kind_of_order_is_decided_in_this_method": false}, "notes_on_the_results": {"notes": ["Under pressure the cell's shape doesn't follow smoothly, so the numbers that follow may be far off, and don't count as results. With 2% less and more volume (steps of 0.02 in ln V), and the shape and atoms relaxed, in the same magnetic order, the pressure changes by +1.19 and −1.11 GPa, which is a bulk modulus of 57.4 GPa. Each 1% of volume changes a by 0.28%, b by 0.32% and c by 0.40%. The integral of the spin density's size, which is 0.32 μB per atom, changes by −2.37% when squeezed and by +1.16% when stretched. Those make no single slope, as where the spin state changes. The squeezed side alone gives a d ln m/d ln V of 1.18 and the stretched side 0.58, and neither counts as a result.", "Its elastic constants didn't settle whether the structure is mechanically stable, and these results are for it with its symmetry kept.", "The remaining notes are on the crystal's structure and ground state.", "The magnetic order is undecided, since the states that were compared may fill their orbitals differently.", "In its magnetic order, a distortion shifts atoms by up to 0.02 Å, which is averaged out in the structure that is given."]}, "run_times": {"this_property": ["r²SCAN relaxation in a fixed cell, with its SCF unconverged, 11 runs (28 atoms, 180 k-points, spin-polarised): 7.6 to 13 min each on 16 vCPUs (AMD EPYC), summing to 1.9 h.", "r²SCAN relaxation in a fixed cell, 11 runs (28 atoms, 180 k-points, spin-polarised): from 1.8 h (4 steps) to 3.4 h (8 steps) on 32 vCPUs (AMD EPYC), summing to 26 h.", "Together these used 851 vCPU-hours."]}}